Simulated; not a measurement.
{"formula": "Ti2Ni9Sb", "space_group": "P4/mmm", "property": "relaxed structure and formation energy", "method": {"name": "r²SCAN", "program": "dft", "known_error": "On alloys and other crystals with few anions or none in our tests, it missed measured formation enthalpies by 0.05 eV per atom and volumes by 1.5% on average. Its competing phases and elements may have used any of our builds. Put on one zero, their energies agreed within 0.13 meV per atom in nine of ten, but about one magnetic run in fifty ended in another state."}, "notes": ["A learned potential took the relaxation's first steps, and DFT finished it. No distortion of lower symmetry was looked for, except any that an order of spins or orbitals brings, so the crystal may be unstable against one.", "The values with spin–orbit coupling rest on a further run, with no atom moved. All the others leave it out.", "The hull is built from a list of measured and predicted phases of these elements, in the same method. Most of those were relaxed by a learned potential and then loosely by DFT, which in a few left the potential's cell as it was.", "In our tests the cohesive energies of 22 transition metals missed by 0.4 eV per atom on average, and a compound carries its elements' errors in proportion.", "The states at the Fermi level are averaged over about 0.1 eV.", "A label such as Ni1 counts that element's sites, in the structure's order.", "The formation energy is relative to ω-Ti (lower in r²SCAN than its usual form), ferromagnetic fcc Ni and rhombohedral Sb.", "Our list of phases has no other structure of this formula, so none was compared."], "structure": {"cell": {"a": 3.618, "c": 10.809}, "sites": [["Ti", "2g", 0, 0, 0.3376], ["Ni", "1c", 0.5, 0.5, 0], ["Ni", "2e", 0, 0.5, 0.5], ["Ni", "2h", 0.5, 0.5, 0.3366], ["Ni", "4i", 0, 0.5, 0.1757], ["Sb", "1a", 0, 0, 0]], "relaxed_in": "r²SCAN", "before_relaxation": {"source": "a calculated one from the Alexandria database", "space_group": "P4/mmm", "cell": {"a": 3.654, "c": 10.935}, "sites": [["Ti", "2g", 0, 0, 0.3376], ["Ni", "1c", 0.5, 0.5, 0], ["Ni", "2e", 0, 0.5, 0.5], ["Ni", "2h", 0.5, 0.5, 0.3369], ["Ni", "4i", 0, 0.5, 0.1761], ["Sb", "1a", 0, 0, 0]]}}, "values": {"formation_energy_eV_per_atom": -0.333, "energy_above_hull_meV_per_atom": 19, "cohesive_energy_eV_per_atom": 4.82, "band_gap_eV": 0.0, "states_at_fermi_level_per_eV_per_atom": 0.38, "unenhanced_sommerfeld_coefficient_mJ_per_K2_per_mol_of_atoms": 0.89, "density_g_per_cm3": 8.75, "volume_Å3_per_atom": 11.79, "magnetic_order": "none", "formation_energy_with_spin_orbit_eV_per_atom": -0.332, "band_gap_with_spin_orbit_eV": 0.0, "states_at_fermi_level_with_spin_orbit_per_eV_per_atom": 0.38, "dimensions_of_bonding": 3, "is_polar": false, "nearest_neighbours_Å": {"Ni–Ni": 2.51, "Ti–Ni": 2.52, "Ni–Sb": 2.56}, "neighbours": {"Ti": "12 Ni (8 at 2.52 and 4 at 2.56 Å) [cuboctahedron]", "Ni1": "4 Sb at 2.56 Å and 8 Ni at 2.62 Å [cuboctahedron]", "Ni2": "4 Ti at 2.52 Å and 8 Ni (4 at 2.53 and 4 at 2.56 Å) [cuboctahedron]", "Ni3": "8 Ni (4 at 2.51 and 4 at 2.53 Å) and 4 Ti at 2.56 Å [cuboctahedron]", "Ni4": "8 Ni (2 at 2.51, 4 at 2.56 and 2 at 2.62 Å), 2 Ti at 2.52 Å and 2 Sb at 2.62 Å [cuboctahedron]", "Sb": "12 Ni (4 at 2.56 and 8 at 2.62 Å) [cuboctahedron]"}, "shortest_distances_of_other_pairs_Å": {"Ti–Ti": 3.51, "Sb–Sb": 3.62, "Ti–Sb": 3.65}, "lowest_mixture_of_other_formulas": [{"formula": "TiNi3", "space_group": "P6_3/mmc", "share_of_atoms": 0.667, "formation_energy_eV_per_atom": -0.465, "structure_is_from": "the Materials Project"}, {"formula": "NiSb", "space_group": "P6_3/mmc", "share_of_atoms": 0.167, "formation_energy_eV_per_atom": -0.255, "structure_is_from": "the Materials Project"}, {"formula": "Ni", "share_of_atoms": 0.167}], "energy_above_that_mixture_meV_per_atom": 19}, "notes_on_the_results": {"notes": ["The relaxed crystal is itself among the listed phases, one from Alexandria.", "No lower state came from starting with parallel or opposed spins."]}, "run_times": {"relaxation_and_ground_state": ["The learned potential PET-OMat, first guess at the structure, which DFT may not use (12 atoms): 7 s on 4 vCPUs (Intel Xeon).", "r²SCAN single point, 9 runs (12 atoms): from 8 s (256 k-points, light settings) to 18 s (256 k-points, spin-polarised, light settings) on 4 vCPUs, summing to 2.0 min.", "r²SCAN single point, 2 runs (24 atoms, 128 k-points, spin-polarised, light settings): 11 to 21 s each on 16 vCPUs (AMD EPYC).", "r²SCAN relaxation (12 atoms, 256 k-points, 6 steps): 8 s on 16 vCPUs (AMD EPYC).", "r²SCAN single point with band energies (12 atoms, 324 k-points, bands at 170 k-points): 9 s on 16 vCPUs (AMD EPYC).", "r²SCAN single point with density of states (12 atoms, 128 k-points, 1,024-point k-mesh for the density of states): 14 s on 4 vCPUs (AMD EPYC).", "r²SCAN+SOC single point with density of states (12 atoms, 128 k-points, 1,024-point k-mesh for the density of states): 24 s on 16 vCPUs (AMD EPYC).", "Together these used 29 vCPU-minutes."]}}